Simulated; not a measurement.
{"formula": "Nb6RhSb", "space_group": "Pm-3", "property": "Bader charges", "method": {"name": "r²SCAN, with Bader's analysis of the density", "program": "our DFT code", "known_error": "In our tests on over 100 crystals, our DFT code's and VASP's mean charges of an element differed by 0.01 e in the median, and by about 0.3 e at most, in perchlorates, where our DFT code's match a calculation with all the electrons."}, "notes": ["A Bader charge is not an oxidation state: in a salt it's usually smaller, and in an alloy it also counts how the atoms share the space.", "Our own script averages the atoms' charges, and gives any maximum of the density on a bond between two like atoms of a non-metal or metalloid to those atoms.", "Electrons between the atoms, as in an electride, count as an atom's unless the density has a maximum there.", "The values leave out spin–orbit coupling."], "caution": "The crystal's structure or ground state is in some doubt; see the notes after the results.", "values": {"mean_charges_e": {"Nb": 0.47, "Rh": -1.61, "Sb": -1.21}, "mean_basin_volumes_Å3": {"Nb": 16.3, "Rh": 21.1, "Sb": 23.0}}, "structure": {"cell": {"a": 5.217}, "sites": [["Nb", "6f", 0.2444, 0, 0.5], ["Rh", "1a", 0, 0, 0], ["Sb", "1b", 0.5, 0.5, 0.5]], "relaxed_in": "r²SCAN", "starting_structure": "a calculated one from the Open Quantum Materials Database"}, "ground_state": {"method": "r²SCAN", "program": "our DFT code", "energy_above_hull_meV_per_atom": 93, "magnetic_order": "ferromagnetic"}, "notes_on_the_results": {"notes": ["The remaining notes are on the crystal's structure and ground state.", "DFT often gives a metal weak moments that the real one lacks, so this one's may not be real."]}, "run_times": {"this_property": ["Our DFT code, r²SCAN single point with Bader charges (8 atoms, 686 k-points, spin-polarised): 44 s on 4 vCPUs (AMD EPYC)."]}}